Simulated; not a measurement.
{"material": "Pnma YAlO₃(100) on Fm-3m Ag(110)", "what": "A dielectric film's permittivity, and the inverse capacitance of its ideal interface, calculated in r²SCAN+rVV10", "check_against_measurements": "The interface capacitance from this method failed its check against measurements, so it is only an ideal, abrupt interface's and shouldn't be taken for a real device's. On six measured capacitors it did worse than guessing, being about 60 m²/F too low for two of amorphous Al₂O₃, for which sapphire stood in, and from 7 too low to 9 too high for the others. The permittivities were far better than guessing, but also missed the bars that were set beforehand: the static one through a few crystals with soft modes, and the electronic one narrowly.", "cell": {"method": "Both lattices are from r²SCAN+rVV10 in VASP, and the electrode is strained to fit the film. This is the pair's smallest fit, whose faces needn't be those that would grow. The learned potential PET-MAD, with D3's dispersion, relaxed 32 placings and chose the endings and how the two lie. r²SCAN+rVV10 in our DFT code then relaxed the stack to 0.01 eV/Å, within any symmetry that it nearly had, and with the electrode's last 3 Å held where that potential left it. The DFT runs have no spin. It wasn't searched for unstable modes, and nothing tests whether the two would react.", "film": {"bulk_lattice_lengths_A": [5.308, 7.359, 5.168], "atoms": 90, "thickness_between_outer_atoms_A": 23.1, "plane_at_the_interface_before_relaxing": "2 O"}, "electrode": {"bulk_lattice_lengths_A": [4.083, 4.083, 4.083], "atoms": 21, "thickness_between_outer_atoms_A": 8.2, "plane_at_the_interface_before_relaxing": "3 Ag", "strain_in_the_plane": "+4.1% and +3.4%"}, "shortest_distance_across": "2.25 Å, from the electrode's Ag to the film's O"}, "definitions": "The permittivity is along the film's normal. For a film of thickness t, 1/C per area is t/(ε ε₀) plus this one interface's inverse capacitance, and a capacitor's other interface adds its own. t counts from where the film would begin if all its atoms had the density of its middle, and each Å by which that plane is moved into the film adds 11.29/ε m²/F. A negative value only means that the film acts thinner than t. The added oxide thickness is the same quantity in Å of SiO₂. The electrode's imperfect screening is included. A small part of that, the Fermi level's rise within its bands, was worked out from its levels outside the program. Here t counts from 1.64 Å above the electrode's highest atom. Our DFT code's own output counts t from the input's dielectric_boundary, midway between the two sides, and lacks that small part, so it prints another value.", "with_relaxed_ions": {"method": "r²SCAN+rVV10, on 5×4 k-points with 0.15 eV of Gaussian smearing. A charged sheet over the film draws in 3×10¹² electrons per cm², and the values come from a straight line through the potential's change in the film. The ions relax in its field, at 0 K, with the film free along its normal and in shear but clamped in its plane. Constant forces cancel those that the first relaxation left.", "program": "Our DFT code (PAW, 500 eV)", "known_error": "The permittivity was a median of 4% from measurements at room temperature, on 39 crystals, but four of the five measured above 30 came out 18 to 110% too high. The inverse capacitance failed its check, and in trials on about 40 stacks a thicker film, a tighter relaxation or an electrode's finer k-mesh moved it by up to 0.8 m²/F, but for one that then fell into another structure.", "errors_from_the_lines_bend_and_any_leak_alone": {"permittivity": 0.06, "inverse_capacitance_m2_per_F": 0.03}, "static_permittivity": 15.9, "inverse_interface_capacitance_m2_per_F": 1.9, "added_oxide_thickness_A": 0.7}, "with_frozen_ions": {"method": "r²SCAN+rVV10, on 5×4 k-points with 0.15 eV of Gaussian smearing. A charged sheet over the film draws in 3×10¹² electrons per cm², and the values come from a straight line through the potential's change in the film. The ions are frozen.", "program": "Our DFT code (PAW, 500 eV)", "known_error": "The permittivity was 5% too high on average, against 36 measured crystals. This inverse capacitance wasn't compared with measurements. A k-mesh twice as fine moved it by up to 0.3 m²/F on ten electrodes. VASP repeated it within 0.5 on five of the six stacks that had a value in both codes.", "errors_from_the_lines_bend_and_any_leak_alone": {"permittivity": 0.0007, "inverse_capacitance_m2_per_F": 0.006}, "electronic_permittivity": 3.88, "inverse_interface_capacitance_m2_per_F": 2.3, "added_oxide_thickness_A": 0.8}, "bulk_crystal": {"method": "The dielectric response of the film's bulk crystal in r²SCAN+rVV10, along the film's normal, at 0 K and in a fixed cell", "program": "our DFT code", "known_error": "Against measurements, the electronic value was 5% too high on average (41 crystals). The static one was a median of 5% off (43), but up to 60% too high where a mode is soft, and over three times too high in rutile.", "pressure_at_this_lattice_GPa": 0.2, "static_permittivity": 16.0, "electronic_permittivity": 3.89}, "structure": {"about": "As relaxed above. The first 90 atoms are the film's.", "cell_in_the_plane_A": [[5.168, 0.0], [0.0, 7.359]], "symbols": "O O Y O Al Al O Y O O O O Y O Al Al O Y O O O O Y O Al Al O Y O O O O Y O Al Al O Y O O O O Y O Al Al O Y O O O O Y O Al Al O Y O O O O Y O Al Al O Y O O O O Y O Al Al O Y O O O O Y O Al Al O Y O O Ag Ag Ag Ag Ag Ag Ag Ag Ag Ag Ag Ag Ag Ag Ag Ag Ag Ag Ag Ag Ag", "positions_A": "3.71 3.60 39.36; 3.71 0.16 39.36; 2.91 5.56 38.71; 0.61 1.88 38.65; 5.23 0.14 38.36; 5.23 3.62 38.36; 5.14 5.56 38.44; 2.80 1.88 38.30; 1.68 4.01 37.42; 1.68 7.11 37.42; 4.32 3.41 36.80; 4.32 0.35 36.80; 0.30 5.56 36.11; 2.34 1.88 35.92; 2.76 0.06 35.81; 2.76 3.69 35.81; 3.19 5.56 35.76; 5.31 1.88 35.46; 1.26 4.04 34.70; 1.26 7.07 34.70; 3.83 3.40 34.21; 3.83 0.35 34.21; 2.72 5.56 33.44; 0.62 1.88 33.23; 0.19 0.03 33.12; 0.19 3.73 33.12; 4.93 5.56 33.02; 2.84 1.88 32.84; 1.72 4.05 32.04; 1.72 7.07 32.04; 4.30 3.40 31.56; 4.30 0.36 31.56; 0.26 5.56 30.75; 2.35 1.88 30.58; 2.78 0.03 30.47; 2.78 3.72 30.47; 3.21 5.56 30.35; 5.30 1.88 30.19; 1.26 4.04 29.37; 1.26 7.07 29.37; 3.85 3.39 28.91; 3.85 0.36 28.91; 2.72 5.56 28.09; 0.63 1.88 27.92; 0.20 0.04 27.81; 0.20 3.72 27.81; 4.93 5.56 27.70; 2.84 1.88 27.53; 1.71 4.04 26.72; 1.71 7.07 26.72; 4.30 3.40 26.25; 4.30 0.36 26.25; 0.26 5.56 25.44; 2.35 1.88 25.27; 2.78 0.04 25.16; 2.78 3.71 25.15; 3.21 5.56 25.05; 5.30 1.88 24.88; 1.26 4.04 24.06; 1.26 7.08 24.06; 3.85 3.39 23.59; 3.85 0.37 23.59; 2.72 5.56 22.79; 0.63 1.88 22.61; 0.20 0.05 22.50; 0.20 3.71 22.50; 4.94 5.56 22.40; 2.84 1.88 22.20; 1.73 4.04 21.42; 1.73 7.08 21.41; 4.31 3.40 20.91; 4.31 0.36 20.91; 0.26 5.56 20.17; 2.36 1.88 19.92; 2.79 0.04 19.81; 2.79 3.72 19.82; 3.22 5.56 19.70; 5.27 1.87 19.51; 1.23 4.03 18.83; 1.24 7.08 18.81; 3.84 3.40 18.17; 3.85 0.36 18.17; 2.77 5.56 17.40; 0.50 1.88 17.21; 0.31 7.31 17.25; 0.30 3.80 17.28; 4.94 5.56 17.02; 2.71 1.89 16.73; 1.80 3.91 16.26; 1.83 7.23 16.25; 2.88 6.94 6.00; 0.30 6.94 7.23; 2.88 6.95 8.73; 0.29 6.95 10.09; 2.85 6.93 11.49; 0.25 6.92 12.95; 2.85 6.99 14.21; 4.60 2.04 6.00; 2.02 2.04 7.23; 4.61 2.04 8.73; 2.03 2.04 10.09; 4.64 2.05 11.47; 2.04 2.05 12.93; 4.60 2.01 14.21; 1.16 4.49 6.00; 3.74 4.49 7.23; 1.16 4.49 8.73; 3.74 4.49 10.10; 1.16 4.50 11.50; 3.74 4.50 12.97; 1.12 4.47 14.20"}, "run_times": ["structure search with the learned potential PET-MAD and D3 (111 atoms): 189 s on 16 vCPUs (AMD EPYC).", "r²SCAN+rVV10 relaxation of the stack in our DFT code (111 atoms): 455 s on 16 vCPUs (AMD EPYC).", "r²SCAN+rVV10 gating of the stack with frozen ions in our DFT code (111 atoms): 600 s on 16 vCPUs (AMD EPYC).", "r²SCAN+rVV10 gating of the stack with relaxed ions in our DFT code (111 atoms): 3,567 s on 32 vCPUs (AMD EPYC).", "r²SCAN+rVV10 dielectric response of the bulk crystal in our DFT code (20 atoms): 76 s on 16 vCPUs (AMD EPYC)."]}